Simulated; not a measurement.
{"formula": "PdPtF6", "space_group": "R-3", "property": "orbital make-up of the electronic states", "method": {"name": "r²SCAN, with Löwdin's projections of the states", "program": "our DFT code", "known_error": "In our tests on 61 crystals, our DFT code and VASP agreed within 0.05 eV on a centre and 1 point on a share nine times in ten, but another choice of orbitals often changes a share by 10 to 60% of itself, and typically moves a centre by 0.1 eV, or by 0.3 for an early metal's d and 0.7 for a metal's p."}, "notes": ["Our DFT code projects the states on free atoms' orbitals, made orthogonal by Löwdin's method, and our own script averages over energy, so counts and shares are approximate.", "A shell's centre is the mean energy of the middle 80% of its filled states, over all its element's atoms, and its marks are the means around their 10% and 90% points. Its count includes its share of the bonds, so a formally empty shell has one too.", "What a shell has below the lowest energy that is counted, as in the 2s bands of N, O and F, is left out, so its count can be short.", "Energies are from the valence-band top, and states are counted down to −12 eV. A shell may have gaps between its marks, so its centre is a mean and needn't be a level. Weight in a distant band can pull a mark far out, and the centre too.", "The shares of the highest filled and the lowest empty state are means over any states that are degenerate with them. Those within 0.3 eV can differ, since a flatter band nearby can outweigh that state.", "The rest of the states lies in shells that aren't named, such as most elements' outer s, or in no orbital, as between the atoms. Most metals' empty p shells aren't projected on, so their neighbours' counts and shares take in part of that weight.", "These states are calculated without spin–orbit coupling, which would split Pt 5d.", "The remaining notes are on the crystal's structure and ground state.", "With spin–orbit coupling a gap in r²SCAN is usually too narrow, so it needn't be nearer the real one than the gap without.", "r²SCAN can choose the wrong magnetic order, or give one to a crystal that really has none."], "caution": "The crystal's structure or ground state is in some doubt; see the notes after the results.", "values": {"filled_shells": {"Pd 4d": {"electrons_per_atom": 8.2, "centre_eV": -1.73, "lower_mark_eV": -5.1, "upper_mark_eV": -0.4}, "Pt 5d": {"electrons_per_atom": 7.4, "centre_eV": -3.62, "lower_mark_eV": -7.1, "upper_mark_eV": -0.5}, "F 2p": {"electrons_per_atom": 5.5, "centre_eV": -4.15, "lower_mark_eV": -6.6, "upper_mark_eV": -1.6}}, "shares_within_0.3_eV_of_the_valence_band_top_percent": {"F 2p": 41, "Pd 4d": 32, "Pt 5d": 24, "the rest": 3}, "shares_within_0.3_eV_of_the_conduction_band_bottom_percent": {"Pd 4d": 54, "F 2p": 21, "Pt 5d": 20, "the rest": 6}, "shares_of_the_highest_filled_state_percent": {"F 2p": 43, "Pt 5d": 28, "Pd 4d": 27, "the rest": 3}, "shares_of_the_lowest_empty_state_percent": {"Pd 4d": 51, "Pt 5d": 24, "F 2p": 20, "the rest": 6}, "other_spins_edge_below_the_valence_band_top_eV": 0.22, "other_spins_edge_above_the_conduction_band_bottom_eV": 0.9, "top_and_bottom_have_opposite_spins": true}, "structure": {"cell": {"a": 5.035, "c": 14.303}, "sites": [["Pd", "3a", 0, 0, 0], ["Pt", "3b", 0, 0, 0.5], ["F", "18f", 0.0102, 0.3193, 0.4206]], "relaxed_in": "r²SCAN", "starting_structure": "a measured one from the Crystallography Open Database"}, "ground_state": {"method": "r²SCAN", "program": "our DFT code", "energy_above_hull_meV_per_atom": 0, "magnetic_order": "ferromagnetic"}, "notes_on_the_results": {"notes": ["The remaining notes are on the crystal's structure and ground state.", "Without a U, the gap in r²SCAN of a compound with moments on an open d shell can be several times too narrow."]}, "run_times": {"this_property": ["Our DFT code, r²SCAN single point with density of states (8 atoms, 6×6×6 k-mesh, 13×13×13 k-mesh for the density of states, spin-polarised): 10 s on 16 vCPUs (AMD EPYC)."]}}